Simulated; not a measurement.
{"formula": "LiNpF6", "space_group": "Fm-3m", "property": "relaxed structure and formation energy", "method": {"name": "r²SCAN", "program": "dft", "known_error": "On compounds of Pa to Cm in our tests, with or without rVV10, it missed over 50 measured formation enthalpies by 0.07 to 0.08 eV per atom and 147 volumes by 2.2% on average."}, "notes": ["A learned potential took the relaxation's first steps, and DFT finished it. No distortion of lower symmetry was looked for, except any that an order of spins or orbitals brings, so the crystal may be unstable against one.", "The values with spin–orbit coupling rest on a further run, with no atom moved and the spins started along c. All the others leave it out. With Pa to Cm we haven't tested the coupling's effect on the formation energy against measurement, and it can differ much between functionals and between programs.", "The hull is built from a list of measured and predicted phases of these elements, in the same method. Most of those were relaxed by a learned potential and then loosely by DFT, which in a few left the potential's cell as it was.", "In our tests the cohesive energies of Th to Cm missed by up to 1 eV per atom.", "The formation energy is relative to bcc Li, α-Np and F₂ molecules.", "Our list of phases has no other structure of this formula, so none was compared.", "A partly filled 5f shell has several states in r²SCAN, and a calculation can end in one that is up to 0.1 eV per atom above the lowest, with another gap and another ranking of the magnetic orders.", "The moments on neptunium are the spins alone, without the orbital moment, which opposes the spin and is usually as large or larger. The real moments on neptunium, and their order, may be quite different, or they may vanish.", "Neptunium has no stable isotope, so this crystal is radioactive.", "With spin–orbit coupling a gap in r²SCAN is usually too narrow, so it needn't be nearer the real one than the gap without.", "r²SCAN can choose the wrong magnetic order, or give one to a crystal that really has none."], "caution": "Some of these results are doubtful; see the notes after them.", "structure": {"cell": {"a": 8.164}, "sites": [["Li", "4a", 0, 0, 0], ["Np", "4b", 0.5, 0.5, 0.5], ["F", "24e", 0.2469, 0, 0]], "relaxed_in": "r²SCAN", "before_relaxation": {"source": "a calculated one, made by putting other elements into a structure from the Materials Project or the Crystallography Open Database and relaxing it with the learned potential PET-OMat", "space_group": "Fm-3m", "cell": {"a": 8.262}, "sites": [["Li", "4a", 0, 0, 0], ["Np", "4b", 0.5, 0.5, 0.5], ["F", "24e", 0.2486, 0, 0]]}}, "values": {"formation_energy_eV_per_atom": -3.503, "energy_above_hull_meV_per_atom": 0, "cohesive_energy_eV_per_atom": 4.9, "band_gap_eV": 1.26, "gap_is_direct": true, "least_direct_gap_eV": 1.26, "density_g_per_cm3": 4.37, "volume_Å3_per_atom": 17.01, "magnetic_order": "ferromagnetic", "kind_of_order_is_decided_in_this_method": false, "net_moment_μB_per_formula_unit": 2.0, "formation_energy_with_spin_orbit_eV_per_atom": -3.526, "band_gap_with_spin_orbit_eV": 1.09, "dimensions_of_bonding": 3, "is_polar": false, "nearest_neighbours_Å": {"Li–F": 2.02, "Np–F": 2.07}, "neighbours": {"Li": "6 F at 2.02 Å [LiF₆ octahedron]", "Np": "6 F at 2.07 Å [NpF₆ octahedron]", "F": "1 Li at 2.02 Å and 1 Np at 2.07 Å"}, "lowest_mixture_of_other_formulas": [{"formula": "Li2NpF6", "space_group": "P-31m", "share_of_atoms": 0.562, "formation_energy_eV_per_atom": -3.652, "structure_is_from": "OQMD"}, {"formula": "NpF6", "space_group": "Pnma", "share_of_atoms": 0.438, "formation_energy_eV_per_atom": -3.303, "structure_is_from": "the Materials Project"}], "energy_above_that_mixture_meV_per_atom": -4}, "notes_on_the_results": {"notes": ["The lowest orders that were compared lie within 1 meV per magnetic atom of each other, so in this method the crystal would order only below about 10 K, if at all, unless other pairs of spins couple more strongly.", "Through its 6 F, Li shares corners with 6 Np. Through its 6 F, Np shares corners with 6 Li.", "The relaxed crystal is itself among the listed phases, one from OQMD.", "The magnetic order is undecided, since the lowest states are too close to rank with confidence.", "A distortion to a lower symmetry strains the crystal by up to 1.4% and shifts atoms by up to 0.02 Å, which is averaged out in the structure that is given.", "The band gap is direct, at L. Both edges of the gap belong to the majority spin. r²SCAN puts the filled 5f levels of neptunium too high and the empty ones too low, so the real gap may be much wider than r²SCAN's, as it was by 1.5 to 2 eV in our tests of three dioxides."]}, "run_times": {"relaxation_and_ground_state": ["r²SCAN single point, 18 runs: from 4 s (8 atoms, 5×5×5 k-mesh, light settings) to 29 s (8 atoms, 7×7×7 k-mesh, spin-polarised) on 4 vCPUs (Intel Xeon), summing to 4.2 min.", "r²SCAN single point, 12 runs (spin-polarised): from 4 s (8 atoms, 98 k-points, light settings) to 3.1 min (16 atoms, 256 k-points) on 16 vCPUs (Intel Xeon), summing to 6.7 min.", "r²SCAN relaxation, 2 runs (spin-polarised): 12 s (8 atoms, 7×7×7 k-mesh, 5 steps) and 25 s (16 atoms, 32 k-points, 6 steps) on 16 vCPUs (Intel Xeon).", "r²SCAN relaxation (8 atoms, 4×4×4 k-mesh, spin-polarised, 6 steps): 43 s on 4 vCPUs (Intel Xeon).", "r²SCAN single point with band energies (8 atoms, 7×7×7 k-mesh, bands at 64 k-points, spin-polarised): 9 s on 16 vCPUs (Intel Xeon).", "r²SCAN single point with band energies, 2 runs (8 atoms, spin-polarised): 12 s (50 k-points, bands at 14 k-points) and 28 s (7×7×7 k-mesh, bands at 22 k-points) on 4 vCPUs (Intel Xeon).", "r²SCAN+SOC single point with band energies (8 atoms, 50 k-points, bands at 14 k-points): 3.9 min on 4 vCPUs (Intel Xeon).", "r²SCAN+SOC single point with band energies (8 atoms, 50 k-points, with a search for the band edges over many further k-points): 2.2 min on 16 vCPUs (Intel Xeon).", "Together these used 3.2 vCPU-hours."]}}